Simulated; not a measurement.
{"formula": "BaAgAlSn2", "space_group": "I-4m2", "property": "optical response and colour of a metal", "method": {"name": "r²SCAN", "program": "dft", "known_error": "In our tests on 21 metals, its reflectance near 633 nm missed the measured one by 4 percentage points in the median, but by 19 to 28 in copper, TiN and AuAl₂, and in an earlier test by 38 in VN."}, "notes": ["The spectrum is that of independent particles, without local fields or spin–orbit coupling. The free electrons' damping isn't calculated, but taken as 0.1 eV. The transitions between bands are smeared by 0.1 eV, and their lifetimes, which would smooth peaks and dips, are left out.", "A reflectance is a flat surface's at normal incidence, and the colour is that of its mirror reflection in daylight. They and ε are means over polarisations. The film is free-standing and has that mean ε, and the sunlight is AM1.5G. The sphere is far smaller than the wavelength, and a value for a range is a mean over photon energy.", "r²SCAN puts the filled d bands of Ag too high, so any transitions from them begin too low, in a true metal by some tenths of an eV.", "The lowest plasmon is taken as the first energy at which ε₁ rises through zero with an ε₂ under 2, or under 5 if that zero is sharp. The strongest peak of energy loss can lie far higher. Over 8 eV ε₁ often grazes zero, so the plasmon can be many eV wide, and another zero could have counted. Its energy hasn't been tested against measurement."], "structure": {"cell": {"a": 4.845, "c": 11.555}, "sites": [["Ba", "2a", 0, 0, 0], ["Ag", "2c", 0, 0.5, 0.25], ["Al", "2d", 0, 0.5, 0.75], ["Sn", "4e", 0, 0, 0.3749]], "relaxed_in": "r²SCAN", "starting_structure": "a calculated one from the Alexandria database"}, "values": {"unscreened_plasma_energy_of_free_electrons_eV": 2.9, "least_unscreened_plasma_energy_over_polarisations_eV": 2.4, "polarisation_of_plasmon_and_onset": "across c", "lowest_plasmon_eV": 11.64, "interband_onset_eV": null, "reflectance_percent": {"450 nm": 56, "550 nm": 56, "633 nm": 55, "650 nm": 54}, "permittivity_at_633_nm": {"ε1": 4.4, "ε2": 24}, "interband_ε2": {"0.5 eV": 50, "0.75 eV": 27, "1 eV": 19, "1.25 eV": 23, "1.5 eV": 24, "2 eV": 24, "3 eV": 15, "5 eV": 5.5}, "colour_CIELAB": {"L*": 80, "a*": 0, "b*": 0, "C*": 0}, "sunlight_absorbed_by_an_opaque_piece_percent": 44, "daylight_through_a_10_nm_film_percent": 19, "width_of_hyperbolic_range_eV": 0.0, "absorption_of_a_small_sphere_in_water_um2_per_um3": {"400 to 700 nm": 13, "700 to 1350 nm": 5.6}, "mean_interband_ε2_from_800_to_2500_nm": 26}, "ground_state": {"method": "r²SCAN", "program": "dft", "energy_above_hull_meV_per_atom": 43, "magnetic_order": "none"}, "notes_on_the_results": {"notes": ["The free electrons' plasma energy is 2.90 eV (3.1 across c and 2.4 along c). The plasmon is given for light polarised across c, where the crystal conducts best. That polarisation's ε₁ first rises through zero at 1.16 eV, but with an ε₂ of 15 that is too damped to count as a plasmon. The lowest zero that is sharp, or has little loss, is the plasmon at 11.64 eV.", "Up to 8 eV, the mean ε₂ of the transitions between bands has a local peak of 25 at 1.4 eV. For light polarised across c, the ε₂ of the transitions between bands is already over 1 at 0.3 eV, the lowest energy that is looked at, so no onset is given. A clear window, in which it stays under 1 just above the plasmon, is looked for only where the plasmon lies under 5 eV.", "At 633 nm, by axis, ε is 8.8 + 22i across c and −4.4 + 29i along c. Depending on the polarisation, it reflects 51% across c and 62% along c, a contrast of 12 points by the unrounded values.", "The absorption of a small sphere of it in water has no strong, clear peak between 0.5 and 5 eV, but rises to 97 μm² per μm³ by 5 eV. The sphere's plasmon needs ε₁ near −3.5 and a small ε₂.", "From 0.43 eV to 1.15 eV, ε₁ is negative for one polarisation and positive for another, and that is the widest of several such stretches. But to count as hyperbolic it has to be larger in size than ε₂ in both, and no such range is 0.05 eV wide. Within that stretch it comes nearest at 0.60 eV, where ε is −38 + 47i across c and 19 + 22i along c."]}, "run_times": {"this_property": ["r²SCAN single point with independent-particle optics (5 atoms, 512 k-points, 75 bands, k·p interpolation between the k-points): 56 s on 4 vCPUs (AMD EPYC)."]}}